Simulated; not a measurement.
{"formula": "Cs6Au2BrCl3", "space_group": "C2/m", "property": "effective masses", "method": {"name": "r²SCAN+rVV10 without spin–orbit coupling or phonons, as the bare bands' conductivity masses, averaged over each edge's carriers at 300 K", "program": "The DFT code and BoltzTraP2 26.3.1", "known_error": "We have no test on bands as narrow as its holes', whose masses depend strongly on the functional, and whose real carriers often hop as small polarons, while in our tests the electrons' masses of 12 semiconductors were 8% off HSE06's."}, "notes": ["A carrier's mass is the harmonic mean over directions.", "The distance to the next band is the least at one k-point, among the states within 0.1 eV of the edge.", "Spin–orbit coupling on its heavy atoms can change the masses markedly.", "Values are capped at 50 mₑ. A heavier mass is only rough, and the interpolation's noise can make it far too light.", "Coordinates of k are in the reciprocal axes of the conventional cell.", "The remaining notes are on the crystal's structure and ground state.", "In our tests on compounds of Rh, Ir, Pd, Pt or Au with oxygen or a halogen, the gap in r²SCAN+rVV10 was typically 30 to 50% narrower than HSE06's, which may itself be too wide."], "values": {"electron_mass_mₑ": 0.74, "electron_masses_by_direction_mₑ": {"along b": 0.57, "at 6° from the normal to the ab plane": 0.71, "at 6° from a": 1.1}, "electron_density_of_states_mass_mₑ": 0.73, "effective_density_of_conduction_states_at_300_K_per_cm3": 1.6e+19, "conduction_bottom_at": "zone-boundary point k = (1, 0, −0.5)", "distance_to_the_next_conduction_band_eV": 0.12, "hole_mass_mₑ": 6.9, "hole_masses_by_direction_mₑ": {"along b": 2.6, "at 2° from c": 22, "at 2° from the normal to the bc plane": "over 50"}, "hole_density_of_states_mass_mₑ": 9.5, "effective_density_of_valence_states_at_300_K_per_cm3": 7.3e+20, "valence_top_at": "near k = (0.11, 0.44, −0.5)", "distance_to_the_next_valence_band_eV": 0.01}, "structure": {"cell": {"a": 21.758, "b": 4.961, "c": 10.005, "beta": 103.8}, "sites": [["Cs", "4i", 0.1637, 0, 0.5931], ["Cs", "4i", 0.1698, 0, 0.0805], ["Cs", "4i", 0.4983, 0, 0.2574], ["Au", "4i", 0.3322, 0, 0.6621], ["Br", "2a", 0, 0, 0], ["Cl", "2c", 0, 0, 0.5], ["Cl", "4i", 0.3339, 0, 0.1637]], "relaxed_in": "r²SCAN+rVV10", "starting_structure": "a calculated one from the Alexandria database"}, "ground_state": {"method": "r²SCAN+rVV10", "program": "dft", "energy_above_hull_meV_per_atom": 65, "magnetic_order": "none"}, "notes_on_the_results": {"notes": ["Holes, whose edge lies at a point near k = (0.11, 0.44, −0.5): 2.63 mₑ along b, 21.9 at 2° from c and 99 at 2° from the normal to the bc plane, with a harmonic mean of 6.87. Their density-of-states mass, with all bands and valleys, is 9.50 mₑ. At the edge's own wavevector, the next band lies 0.08 eV lower. Among the states within 0.1 eV of the edge, that vertical distance falls to about 0.01 eV."]}, "run_times": {"this_property": ["r²SCAN+rVV10 single point with band energies, 6 runs (12 atoms, 24 k-points): from 7 s (bands at 35 k-points) to 53 s (bands at 320 k-points) on 16 vCPUs, summing to 2.6 min.", "r²SCAN+rVV10 single point with band energies (12 atoms, 24 k-points, bands at 1 k-point): 13 s on 4 vCPUs (Intel Xeon).", "BoltzTraP2, band interpolation and Boltzmann transport (12 atoms, 4 bands, 521 irreducible k-points): 12 s on 4 vCPUs (AMD EPYC).", "Together these used 43 vCPU-minutes."]}}